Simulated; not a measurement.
{"formula": "Pb2(BO3)Br", "space_group": "P321", "property": "point defect", "of": {"defect": "interstitial H"}, "method": {"name": "HSE06 supercell at one k-point, with the atoms held where r²SCAN left them after a search in PBEsol, and corrected for its size", "program": "VASP 6.6.1, with our DFT code for the band gap and the permittivities, and pydefect 0.10.1 for the correction", "known_error": "Hydrogen's levels were 0.09 eV from measured ones on average in eight semiconductors, though in wide gaps it came out deep where a shallow state is also seen."}, "notes": ["Charges from +1 to −1 were calculated, in a supercell of 56 atoms whose images lie 10.0 Å apart. There, at one mean-value k-point, away from Γ, VASP relaxed ten defect structures with PBEsol, and then, with r²SCAN, the best at each charge that the defect held. A relaxation stops, often at its first step in the second functional, once it is predicted to gain under 4 meV more in the first or 8 meV in the second, and that gain is counted. One that runs out of steps may have up to 50 meV left. The size correction (after Kumagai and Oba) uses a static permittivity of 10.9 to 14.5 by axis.", "Only its likeliest places were calculated, so a lower one may have been missed. Only the nearest neighbours are listed, so longer bonds may be left out.", "In such a compound of Pb, HSE06's gap may be too wide as well as too narrow, and the levels' depths err with it.", "The remaining notes are on the crystal's structure and ground state.", "The gap in r²SCAN is typically 20 to 30% too narrow, by our tests.", "With spin–orbit coupling a gap in r²SCAN is usually too narrow, so it needn't be nearer the real one than the gap without."], "values": {"host_band_gap_eV": 4.29, "stable_charges": [1, -1], "transition_levels": [{"charges": "+1/-1", "above_valence_band_eV": 2.85, "below_conduction_band_eV": 1.44}]}, "structure": {"cell": {"a": 4.99, "c": 6.79}, "sites": [["Pb", "2d", "1/3", "2/3", 0.21], ["B", "1a", 0, 0, 0], ["O", "3e", 0.7238, 0, 0], ["Br", "1b", 0, 0, 0.5]], "relaxed_in": "r²SCAN", "starting_structure": "a calculated one from the Open Quantum Materials Database"}, "ground_state": {"method": "r²SCAN", "program": "our DFT code", "energy_above_hull_meV_per_atom": 0, "magnetic_order": "none"}, "notes_on_the_results": {"notes": ["VASP then ran HSE06 on three of the defect's structures and on the perfect cell, with the atoms held. Those are the states that were stable in r²SCAN or might become so, and the hybrid hasn't tested any other charge. The valence-band top is the perfect cell's highest level, moved by r²SCAN's step from its k-point to the true top, and the gap of 4.3 eV is HSE06's by our DFT code. These values leave out spin–orbit coupling, which narrows the ground state's gap by 0.37 eV.", "As the Fermi level rises through the gap, the defect's charge goes from +1 to −1. (+1/−1) lies 2.85 eV above the valence-band top and 1.44 eV below the conduction-band bottom. It takes more than one electron at once (negative U), and there the charge 0 lies 0.42 eV higher.", "Counting from the valence-band top, the study from r²SCAN's energies, in the same gap, has (+1/−1) at 2.72 eV.", "At a charge of +1, it has 1 O at 0.99 Å. At a charge of −1, it has 1 Pb at 2.05 Å."]}, "run_times": {"this_property": ["Our DFT code, r²SCAN single point, 2 runs (7 atoms): 6 s (100 k-points) and 17 s (288 k-points) on 4 vCPUs.", "Our DFT code, HSE06 single point with band energies (7 atoms, 36 k-points, bands at 1 k-point): 14 s on 16 vCPUs (AMD EPYC).", "Our DFT code, r²SCAN single point with band energies (7 atoms, 144 k-points, bands at 4 k-points): 11 s on 4 vCPUs (Intel Xeon).", "Our DFT code, r²SCAN DFPT Γ-point phonons, permittivity and Born charges with their ground state (7 atoms, 100 k-points, further k-points of its own for the field's response): 33 s on 16 vCPUs (Intel Xeon).", "pydefect, finite-size charge corrections, 12 runs: 2 to 5 s each on 4 vCPUs (AMD EPYC), summing to 36 s.", "Its runs, timed or not, include those on the perfect crystal, and the semilocal search for the defect's structures."]}}